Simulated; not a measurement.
{"formula": "Ti5NiIr4", "space_group": "P4/mmm", "property": "orbital make-up of the electronic states", "method": {"name": "r²SCAN, with Löwdin's projections of the states", "program": "our DFT code", "known_error": "In our tests on 61 crystals, our DFT code and VASP agreed within 0.05 eV on a centre and 1 point on a share nine times in ten, but another choice of orbitals often changes a share by 10 to 60% of itself, and typically moves a centre by 0.1 eV, or by 0.3 for an early metal's d and 0.7 for a metal's p."}, "notes": ["Our DFT code projects the states on free atoms' orbitals, made orthogonal by Löwdin's method, and our own script averages over energy, so counts and shares are approximate.", "A shell's centre is the mean energy of the middle 80% of its filled states, over all its element's atoms, and its marks are the means around their 10% and 90% points. Its count includes its share of the bonds, so a formally empty shell has one too.", "Energies are from the Fermi level, and states are counted down to −12 eV, or −17 for Ti 3d. A shell may have gaps between its marks, so its centre is a mean and needn't be a level. Weight in a distant band can pull a mark far out, and the centre too.", "Densities of states are of both spins, and are converged to about 5%, except beside narrow peaks and in dips. Those at the Fermi level are averaged over about 0.1 eV, so beside a steep edge they take in its tail.", "The rest of the states lies in shells that aren't named, such as most elements' outer s, or in no orbital, as between the atoms. Most metals' empty p shells aren't projected on, so their neighbours' counts and shares take in part of that weight.", "These states are calculated without spin–orbit coupling, which would split Ir 5d."], "values": {"filled_shells": {"Ti 3d": {"electrons_per_atom": 2.8, "centre_eV": -2.79, "lower_mark_eV": -5.3, "upper_mark_eV": -0.3}, "Ni 3d": {"electrons_per_atom": 8.8, "centre_eV": -2.49, "lower_mark_eV": -3.6, "upper_mark_eV": -1.1}, "Ir 5d": {"electrons_per_atom": 8.0, "centre_eV": -3.72, "lower_mark_eV": -5.4, "upper_mark_eV": -1.9}}, "states_at_the_fermi_level_per_eV_per_atom": 0.95, "mean_states_per_eV_per_atom_in_ranges_from_the_fermi_level": {"−1.5 to 0 eV": 0.55, "−0.3 to 0 eV": 0.92, "0 to 0.3 eV": 0.97, "0 to 1.5 eV": 1.3}, "shares_at_the_fermi_level_percent": {"Ti 3d": 64, "Ir 5d": 15, "Ni 3d": 9, "the rest": 12}, "states_at_the_fermi_level_per_eV_per_atom_of_its_element": {"Ti 3d": 1.23, "Ni 3d": 0.83, "Ir 5d": 0.36}}, "structure": {"cell": {"a": 2.941, "c": 16.838}, "sites": [["Ti", "1a", 0, 0, 0], ["Ti", "2g", 0, 0, 0.2054], ["Ti", "2g", 0, 0, 0.4083], ["Ni", "1d", 0.5, 0.5, 0.5], ["Ir", "2h", 0.5, 0.5, 0.1042], ["Ir", "2h", 0.5, 0.5, 0.3086]], "relaxed_in": "r²SCAN", "starting_structure": "a calculated one from the Alexandria database"}, "ground_state": {"method": "r²SCAN", "program": "our DFT code", "energy_above_hull_meV_per_atom": 49, "magnetic_order": "none"}, "notes_on_the_results": {"notes": ["Within 1.5 eV of the Fermi level the density of states, per eV and atom and averaged over about 0.1 eV, is highest (1.60) at the upper end of that range. Within 1.5 eV of the Fermi level it is lowest (0.40) at −1.30 eV."]}, "run_times": {"this_property": ["Our DFT code, r²SCAN single point with density of states (10 atoms, 432 k-points, 1,936-point k-mesh for the density of states): 23 s on 16 vCPUs (Intel Xeon)."]}}